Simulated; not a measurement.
{"formula": "CoSF", "space_group": "P2/m", "property": "magnetic ordering temperature, exchange couplings and magnons", "method": {"name": "r²SCAN fit to collinear orders' energies, with a classical Monte Carlo", "program": "The DFT code and UppASD 6.0.2", "known_error": "On insulators in our tests, it came within a quarter of the measured ordering temperature for 8 of 17, and was mostly too high."}, "notes": ["The couplings are from the energies of collinear orders, with the relaxed crystal held. 30 runs were made, in cells of up to 24 atoms. The k-meshes have 30 to 100 points.", "The magnons are from linear spin-wave theory without anisotropy.", "The Curie–Weiss temperature is much rougher than an ordering temperature, and can have the wrong sign where couplings compete.", "A coupling's neighbours are the number of such pairs that an atom of its first site has, on average.", "An element's sites are numbered as they come in the structure.", "The remaining notes are on the crystal's structure and ground state.", "r²SCAN can choose the wrong magnetic order, or give one to a crystal that really has none."], "caution": "Some of these results are doubtful; see the notes after them.", "values": {"neel_temperature_K": 81, "mean_field_temperature_K": 116, "curie_weiss_temperature_K": -24, "model_keeps_the_order": true, "magnon_bandwidth_meV": 73, "fastest_magnon_speed_km_per_s": 11, "slowest_magnon_speed_km_per_s": 3.1, "mean_spins_with_what_they_induce_μB": {"Co1": 3.0, "Co2": 1.0}, "chief_couplings": [{"pair": "Co1–Co1", "distance_Å": 3.25, "neighbours": 2, "spins": "parallel", "J_meV": -4.04}, {"pair": "Co1–Co1", "distance_Å": 4.42, "neighbours": 2, "spins": "opposed", "J_meV": -0.83}, {"pair": "Co1–Co1", "distance_Å": 5.49, "neighbours": 4, "spins": "opposed", "J_meV": 0.91}, {"pair": "Co1–Co1", "distance_Å": 5.65, "neighbours": 2, "spins": "opposed", "J_meV": -2.4}, {"pair": "Co1–Co2", "distance_Å": 3.75, "neighbours": 4, "spins": "opposed", "J_meV": -3.47}, {"pair": "Co1–Co2", "distance_Å": 4.12, "neighbours": 4, "spins": "parallel", "J_meV": 4.83}, {"pair": "Co2–Co2", "distance_Å": 5.49, "neighbours": 4, "spins": "opposed", "J_meV": 1.24}, {"pair": "Co2–Co2", "distance_Å": 5.65, "neighbours": 2, "spins": "opposed", "J_meV": -0.8}, {"pair": "Co2–Co2", "distance_Å": 6.49, "neighbours": 2, "spins": "parallel", "J_meV": 0.63}, {"pair": "Co2–Co2", "distance_Å": 6.52, "neighbours": 4, "spins": "opposed", "J_meV": -0.26}]}, "structure": {"cell": {"a": 4.422, "b": 3.245, "c": 5.65, "beta": 96.63}, "sites": [["Co", "1a", 0, 0, 0], ["Co", "1h", 0.5, 0.5, 0.5], ["S", "2m", 0.2066, 0, 0.6168], ["F", "2n", 0.2482, 0.5, 0.138]], "relaxed_in": "r²SCAN", "starting_structure": "a calculated one from the Open Quantum Materials Database"}, "ground_state": {"method": "r²SCAN", "program": "dft", "energy_above_hull_meV_per_atom": 137, "magnetic_order": "antiferromagnetic"}, "notes_on_the_results": {"notes": ["They are fitted to E = −Σ J e·e over pairs of unit vectors, so a positive J favours parallel spins. There are 16 couplings, out to 6.5 Å, which take in those of longer bonds. Of the couplings, 6 are too small to tell from none, and taken as none. The fit misses the energies by 0.34 meV per spin, where those energies span 33 meV per spin. With only 7 of the couplings it misses by 0.91, so the others may be standing in for something else, and the results are rough.", "All of one atom's couplings add up to: Co1 +27.9, Co2 +32.1 meV. In such a sum each counts as positive where it favours this order. In the model, parallel spins lie 14 meV per spin above this order, with the structure held.", "In the model this order is stable against every small turn, so no spiral, canting or other order lies lower.", "With the same couplings, quantum spins that all had one S would have mean-field and Curie–Weiss temperatures (S + 1)/S times as large as these classical ones. But the model's moments differ in size, and if the real spins do too, no such factor holds.", "The remaining notes are on the crystal's structure and ground state.", "Without a U, the gap in r²SCAN of a compound with moments on an open d shell can be several times too narrow."]}, "run_times": {"this_property": ["r²SCAN single point, 23 runs (spin-polarised): from 8 s (6 atoms, 100 k-points) to 41 s (24 atoms, 30 k-points) on 4 vCPUs (AMD EPYC), summing to 8.2 min.", "r²SCAN single point, 7 runs (24 atoms, spin-polarised): from 11 s to 33 s (both of those: 30 k-points) on 16 vCPUs (AMD EPYC), summing to 2.2 min.", "UppASD, classical Heisenberg Monte Carlo temperature scan with the model's ground state and spin waves (4 spins and 38 couplings per cell, supercells of some thousands of spins): 27 s on 16 vCPUs (AMD EPYC).", "Together these used 76 vCPU-minutes."]}}